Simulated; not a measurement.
{"formula": "Tl2NiCl3F", "space_group": "Immm", "property": "refractive index and optical absorption", "method": {"name": "r²SCAN+U by independent particles, moved to HSE06's gap, without excitons, local fields, phonons or spin–orbit coupling", "program": "dft", "known_error": "We have no test on magnets, and in our tests on 54 other crystals with direct gaps over 1.2 eV, it missed the refractive index measured below the gap by 3% on average."}, "notes": ["In a magnet one shift for all transitions is crude, and those within an ion's own shell, which colour many such crystals, are missing. If p, d or f levels of Tl form a band edge, spin–orbit coupling mixes them, which can brighten a weak or forbidden transition, though not one that parity forbids, and can shrink the spread between polarisations.", "The onsets share the error of HSE06's gap. In our tests on 44 magnetic insulators of 3d metals, HSE06 missed the measured gap, mostly an edge of absorption, by 0.7 eV on average, and was usually too wide.", "The remaining notes are on the crystal's structure and ground state.", "In our tests on five chlorides and bromides, the gap in r²SCAN with a U was up to 1.5 eV too narrow. We have tested no fluoride, whose gap may be several eV too narrow.", "r²SCAN+U can choose the wrong magnetic order, or give one to a crystal that really has none."], "values": {"refractive_index_at_long_wavelengths": 2.02, "electronic_permittivity": 4.09, "refractive_index_at_589_nm": 2.09, "refractive_index_at_589_nm_by_polarisation": {"along a": 2.06, "along b": 2.12, "along c": 2.09}, "birefringence_at_long_wavelengths": 0.053, "birefringence_at_589_nm": 0.058, "abbe_number": 21, "onset_of_direct_absorption_at_1_per_μm_eV": 3.7, "onset_above_band_gap_eV": 0.31, "onset_of_direct_absorption_at_10_per_μm_eV": 4.64, "direct_absorption_at_589_nm_per_μm": 0, "efficiency_of_an_ideal_solar_cell_0.5_μm_thick_by_direct_absorption_percent": 0.8}, "structure": {"cell": {"a": 4.026, "b": 5.015, "c": 16.389}, "sites": [["Tl", "4i", 0, 0, 0.3529], ["Ni", "2a", 0, 0, 0], ["Cl", "2d", 0.5, 0, 0.5], ["Cl", "4i", 0, 0, 0.1467], ["F", "2b", 0, 0.5, 0.5]], "relaxed_in": "r²SCAN+U (U = 2.4 eV on Ni)", "starting_structure": "a calculated one from the Alexandria database"}, "ground_state": {"method": "r²SCAN+U", "program": "dft", "energy_above_hull_meV_per_atom": 30, "magnetic_order": "antiferromagnetic"}, "notes_on_the_results": {"notes": ["Every transition is moved up by 0.77 eV, which makes the least direct gap 3.39 eV, as in HSE06. That is also its band gap.", "The transition across r²SCAN+U's least direct gap is weak: its Kane energy 2|p|²/m is 0.16 eV, as a mean over polarisations (0.00 along a, 0.00 along b and 0.47 along c). The first transition at that point whose mean Kane energy is 1 eV or more lies 0.67 eV higher.", "Direct absorption that is under 1 per μm, but can still matter in a thick piece, begins at the least direct gap of 3.39 eV.", "Some polarisation reaches 1 per μm at 3.42 eV, and at 4.02 eV all of them do, a spread of 0.60 eV. By axis, it is first reached at 4.02 eV along a, 3.69 eV along b and 3.42 eV along c.", "Up to 10 eV, the mean ε₂, smoothed by 0.1 eV, has a peak of 7.2 at 6.9 eV."]}, "run_times": {"this_property": ["HSE06 single point with band energies (14 atoms, 24 k-points, bands at 4 k-points, spin-polarised): 28 s on 16 vCPUs (Intel Xeon).", "r²SCAN+U single point with independent-particle optics (14 atoms, 135 k-points, 144 bands, k·p interpolation between the k-points, spin-polarised): 2.7 min on 16 vCPUs (Intel Xeon).", "r²SCAN+U single point with independent-particle optics (14 atoms, 135 k-points, 1 k-point for the optics, 38 empty bands, spin-polarised): 41 s on 16 vCPUs (Intel Xeon).", "Together these used 62 vCPU-minutes."]}}